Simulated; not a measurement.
{"material": "Er on Ga₂AsSb(001)", "family": "semiconductors under one contact", "design": {"semiconductor": "Ga2AsSb", "face": "(001)", "contact": "Er"}, "name": "Er on Ga₂AsSb(001)", "semiconductor": "Ga2AsSb", "semiconductor_face": "(001)", "contact": "Er", "contact_structure": "hcp", "contact_space_group": "P6_3/mmc", "spin": "none, so any magnetic order is left out", "terminating_element": null, "segregated_element": null, "method": "Periodic cells of alternating semiconductor and contact, each with two interfaces and its own orientation of the contact, which takes the strain. The learned potential PET-MAD chose each cell's endings and arrangement. Our DFT code then relaxed all but the semiconductor's middle in r²SCAN (PAW, 480 eV). A barrier joins r²SCAN's Fermi level to the bulk's HSE06 band edges through the electrostatic potential in that middle, with spin–orbit coupling in the valence edge. It and the interface energy are means of the cell's two interfaces. The interface energy is against the bulk semiconductor and the strained contact, whose strain energy is the learned potential's, at the chemical potentials given, which are in the middle of any range that is left free, and against the pure element for any added atoms. That with no reservoir has each cell at the potentials that favour it least, of those that the two crystals allow with the difference between the two mixed elements held as given. A relaxation has settled once its forces are under 0.12 eV/Å and the next step promises under 0.03 eV, or once they are under 0.35 eV/Å and two steps have gained under 0.03 eV.", "check_against_measurements": {"summary": "The calculated electron barriers were compared with 84 published values, for cleanly laid metals and a few silicides on 16 semiconductors, and their difference between two semiconductors under one contact was 0.42 eV off (root mean square), or 0.38 eV without two partly finished cases. Diamond, SiC, GaN and ZnO were then set aside, as their barriers had been 0.6 to 1.2 eV off in separate checks of changing the contact, and on the other eleven it was 0.30 eV off, against 0.58 eV for predicting none, with barriers that were 0.16 eV too low on average, and nearly 0.4 eV on ZnS, ZnTe and CdTe. The difference between two contacts on one III–V crystal was worse than predicting none, and so was that between two nitrides or other such compounds on Si or Ge. On Ge, counting a later comparison, six of the seven contacts that were calculated under 0.35 eV measure 0.49 to 0.60. The ordered alloys, InAs, GaSb, AlSb, AlP, BP, BAs, BeTe, CdSe, the polar faces of CdS, compound contacts on any of these but Si and Ge, hole barriers, interface energies and the effect of changing the face are unchecked.", "properties": {"electron barrier": {"bar": "missed, with an error in a change of 0.42 eV, against a bar of 0.40 and 1.50 for predicting no change, once two partly finished cases are counted", "least_change_taken_as_resolved": "0.45 eV"}}, "failed": {"a barrier's change between two contacts on one III–V crystal": "an error in a change of 0.22 eV, against a bar of 0.40 and 0.17 for predicting no change", "a barrier's change between two nitrides or other such compounds on Si or Ge": "an error in a change of 0.36 eV, against a bar of 0.40 and 0.26 for predicting no change"}}, "known_limit": "Where our DFT code holds a lanthanide's 4f shell in the core, it uses pslibrary's PAW files with an added f projector. That projector was set by agreement with VASP, so a repeat in VASP isn't wholly independent.", "notes": ["arsenic's chemical potential is against its layers as r²SCAN relaxed them, which lie much further apart than in grey arsenic", "the 4f electrons of Er are held in the core, as for a trivalent atom", "every interface is clean and at 0 K; the search lets the outer 3 to 4 Å of each crystal mix, which for a reactive metal can take up most or all of the contact, as that may be only 11 Å thick", "the search is short and can miss the lowest arrangement, and the barriers have no image lowering or band bending", "the k-mesh is shifted to leave out the zone's centre, so states at a band's very edge aren't sampled; a negative barrier means that the Fermi level lies in the band, and its size is rough", "VASP supplied the band edges' small steps from the k-mesh to the true extrema, and the spin–orbit shift", "the learned potential was given Y in place of Er", "the two mixed elements' chemical potentials differ as the energies of formation of GaAs and GaSb do, or as nearly as the contact allows", "Ga₂AsSb is an ordered crystal, which stands for the alloy with equal parts", "a parent compound's calculated gap is 0.2 to 0.4 eV too narrow, so this crystal's is probably narrower than the real alloy's"], "caution": "Some of these results are doubtful; see the notes after them.", "electron_barrier_eV": 0.11, "hole_barrier_eV": 0.3, "hse06_band_gap_eV": 0.41, "interface_energy_J_per_m2": null, "interface_energy_with_no_reservoir_J_per_m2": null, "values_are": "means over the cells", "cells_without_a_result": 0, "barrier_standard_error_eV": 0.14, "barrier_standard_error_is": "from the 0.14 eV by which such a contact's cells usually scatter", "chemical_potentials_against_the_elements_eV": {"Ga": -0.2, "As": -0.63, "Sb": -0.2, "Er": 0.0}, "cells": [{"contact_face": "(0001)", "contact_strains_percent": [-1.1, -4.9], "area_angstrom2": 52.3, "formula": "As16Er33Ga24Sb12", "electron_barrier_eV": 0.11, "hole_barrier_eV": 0.3, "interface_energy_J_per_m2": null, "rough_electron_barriers_at_the_semiconductors_upper_and_lower_faces_from_the_field_in_its_middle_eV": [0.03, 0.19], "depth_of_the_deepest_atom_whose_bonding_differs_from_the_bulks_angstrom": 4.6, "k_mesh": [6, 4, 1], "largest_force_eV_per_angstrom": 0.119, "relaxation_settled": true, "thickest_mixed_layer_angstrom": 6.4, "contact_atoms": 33, "contact_atoms_over_3.6_angstrom_from_the_semiconductors": 10, "structure_from_the_learned_potential": {"lattice_angstrom": [[4.176, 4.176, 0.0], [-8.351, 4.176, 0.0], [-4.736, -0.244, 43.5]], "species": ["Er", "Er", "Er", "Er", "Er", "As", "As", "As", "Er", "Er", "Er", "Ga", "Ga", "Er", "Er", "Sb", "Ga", "Sb", "Sb", "Er", "Er", "Ga", "Ga", "Ga", "As", "As", "As", "Ga", "Ga", "Ga", "Sb", "Sb", "Sb", "Ga", "Ga", "Ga", "As", "As", "As", "Ga", "Ga", "Ga", "Sb", "Sb", "Sb", "Ga", "Ga", "Ga", "As", "As", "As", "Ga", "Ga", "Ga", "Sb", "Sb", "Sb", "Ga", "Ga", "Ga", "Er", "Er", "Er", "As", "Er", "Er", "Er", "As", "As", "As", "Er", "Er", "Er", "Er", "Er", "Er", "Er", "Er", "Er", "Er", "Er", "Er", "Er", "Er", "Er"], "cartesian_positions_angstrom": [[1.515, 6.196, -18.963], [-4.325, 7.722, -18.716], [0.69, 2.816, -18.658], [-1.759, 5.282, -18.58], [-5.293, 4.513, -18.524], [-1.428, 3.006, -16.586], [-5.655, 6.979, -16.157], [-1.561, 7.088, -16.03], [0.582, 5.007, -15.736], [-7.815, 5.064, -15.621], [-3.471, 4.883, -15.448], [-0.811, 3.948, -13.238], [1.687, 6.17, -13.249], [-5.636, 7.2, -13.186], [-1.497, 6.945, -13.035], [-7.804, 5.223, -12.64], [-3.737, 4.912, -12.557], [0.79, 4.604, -11.008], [-3.367, 6.618, -10.467], [-2.242, 3.489, -10.378], [-6.136, 5.352, -10.01], [-0.391, 0.581, -8.882], [0.006, 5.108, -8.396], [-4.415, 3.449, -8.494], [-6.478, 4.21, -7.285], [2.008, 4.149, -7.279], [-2.149, 4.112, -7.369], [-2.115, 6.225, -5.963], [-6.26, 6.246, -5.886], [-2.056, 2.081, -5.907], [-4.176, 2.088, -4.326], [-4.176, 6.264, -4.326], [0.0, 2.088, -4.326], [-4.176, 4.176, -2.748], [0.0, 0.0, -2.748], [0.0, 4.176, -2.748], [-6.264, 4.176, -1.374], [2.088, 4.176, -1.374], [-2.088, 4.176, -1.374], [-2.088, 6.264, 0.0], [-6.264, 6.264, 0.0], [-2.088, 2.088, 0.0], [-4.176, 2.088, 1.579], [-4.176, 6.264, 1.579], [0.0, 2.088, 1.579], [-4.176, 4.176, 3.158], [0.0, 0.0, 3.158], [0.0, 4.176, 3.158], [-6.264, 4.176, 4.531], [2.088, 4.176, 4.531], [-2.088, 4.176, 4.531], [-2.138, 6.307, 5.869], [-6.364, 6.258, 5.991], [-2.104, 2.049, 5.876], [-0.032, 5.996, 7.432], [-4.193, 6.609, 7.526], [-0.196, 2.04, 7.738], [-3.504, 4.2, 8.34], [-0.92, 4.133, 9.576], [3.44, 4.278, 9.824], [1.405, 2.108, 10.341], [-3.023, 2.089, 10.354], [-2.928, 6.25, 10.448], [-5.087, 4.153, 10.315], [-0.794, 4.133, 12.708], [3.382, 4.213, 12.713], [-5.017, 4.122, 13.014], [-2.854, 2.091, 13.296], [1.309, 2.166, 13.314], [-2.954, 6.173, 13.44], [0.804, 4.771, 15.792], [-2.712, 3.99, 15.786], [-5.116, 6.416, 15.786], [-0.147, 1.561, 15.82], [-6.046, 3.054, 16.049], [-6.604, 5.064, 18.844], [-3.257, 5.862, 18.872], [-0.731, 3.376, 18.822], [2.615, 4.2, 18.821], [-4.043, 2.506, 18.835], [-3.85, 7.852, 21.834], [-4.693, 4.422, 21.809], [-2.15, 1.962, 21.861], [1.237, 2.79, 21.889], [-1.295, 5.27, 21.807]]}, "structure_relaxed_in_r2scan": {"lattice_angstrom": [[4.176, 4.176, 0.0], [-8.351, 4.176, 0.0], [-4.968, -0.228, 42.694]], "species": ["Er", "Er", "Er", "Er", "Er", "As", "As", "As", "Er", "Er", "Er", "Ga", "Ga", "Er", "Er", "Sb", "Ga", "Sb", "Sb", "Er", "Er", "Ga", "Ga", "Ga", "As", "As", "As", "Ga", "Ga", "Ga", "Sb", "Sb", "Sb", "Ga", "Ga", "Ga", "As", "As", "As", "Ga", "Ga", "Ga", "Sb", "Sb", "Sb", "Ga", "Ga", "Ga", "As", "As", "As", "Ga", "Ga", "Ga", "Sb", "Sb", "Sb", "Ga", "Ga", "Ga", "Er", "Er", "Er", "As", "Er", "Er", "Er", "As", "As", "As", "Er", "Er", "Er", "Er", "Er", "Er", "Er", "Er", "Er", "Er", "Er", "Er", "Er", "Er", "Er"], "cartesian_positions_angstrom": [[1.795, 6.014, -18.667], [-4.027, 7.577, -18.423], [0.898, 2.754, -18.387], [-1.549, 5.2, -18.317], [-5.074, 4.46, -18.282], [-1.3, 2.965, -16.332], [-5.558, 6.989, -15.968], [-1.451, 7.087, -15.868], [0.586, 4.953, -15.439], [-7.718, 5.018, -15.534], [-3.327, 4.92, -15.282], [-1.272, 4.203, -13.025], [2.097, 6.064, -13.216], [-5.495, 7.302, -12.978], [-1.408, 7.002, -12.822], [-7.672, 5.338, -12.651], [-3.72, 5.046, -12.418], [0.592, 4.814, -11.084], [-3.417, 6.683, -10.323], [-2.358, 3.558, -10.294], [-6.091, 5.251, -9.967], [-0.363, 0.665, -8.841], [-0.023, 5.118, -8.344], [-4.443, 3.432, -8.425], [-6.505, 4.207, -7.233], [2.016, 4.153, -7.292], [-2.155, 4.123, -7.338], [-2.111, 6.23, -5.939], [-6.261, 6.263, -5.883], [-2.062, 2.072, -5.904], [-4.176, 2.088, -4.326], [-4.176, 6.264, -4.326], [0.0, 2.088, -4.326], [-4.176, 4.176, -2.748], [0.0, 0.0, -2.748], [0.0, 4.176, -2.748], [-6.264, 4.176, -1.374], [2.088, 4.176, -1.374], [-2.088, 4.176, -1.374], [-2.088, 6.264, 0.0], [-6.264, 6.264, 0.0], [-2.088, 2.088, 0.0], [-4.176, 2.088, 1.579], [-4.176, 6.264, 1.579], [0.0, 2.088, 1.579], [-4.176, 4.176, 3.158], [0.0, 0.0, 3.158], [0.0, 4.176, 3.158], [-6.264, 4.176, 4.531], [2.088, 4.176, 4.531], [-2.088, 4.176, 4.531], [-2.157, 6.317, 5.875], [-6.393, 6.252, 5.982], [-2.128, 2.041, 5.893], [-0.068, 6.002, 7.432], [-4.224, 6.608, 7.493], [-0.187, 2.064, 7.727], [-3.518, 4.213, 8.356], [-0.996, 4.139, 9.62], [3.366, 4.351, 9.82], [1.296, 2.169, 10.353], [-3.161, 2.136, 10.404], [-3.03, 6.297, 10.449], [-5.18, 4.22, 10.293], [-0.908, 4.127, 12.639], [3.275, 4.262, 12.635], [-5.13, 4.145, 12.961], [-3.0, 2.093, 13.237], [1.22, 2.225, 13.26], [-3.056, 6.198, 13.376], [0.782, 4.746, 15.678], [-2.779, 3.941, 15.675], [-5.138, 6.382, 15.684], [-0.104, 1.478, 15.721], [-6.024, 2.984, 15.964], [-6.58, 5.045, 18.612], [-3.263, 5.854, 18.637], [-0.696, 3.369, 18.531], [2.634, 4.205, 18.573], [-4.012, 2.474, 18.586], [-3.816, 7.815, 21.441], [-4.675, 4.378, 21.374], [-2.124, 1.955, 21.467], [1.275, 2.761, 21.47], [-1.243, 5.24, 21.36]]}}], "notes_on_the_results": {"why_null": "Values of interface_energy_J_per_m2 and interface_energy_with_no_reservoir_J_per_m2 that aren't known to be sound are left out.", "notes": ["in cell 1 the two interfaces together are rich in the semiconductor's anions, as the search could choose among a face's endings and add atoms; a real contact with fewer to draw on could have another barrier", "at electron barriers under 0.19 eV the Fermi level is inside r²SCAN's own conduction band, whose electrons may hold the barrier up", "in its cell the two crystals have mixed, so the interface isn't abrupt: the barrier there is that of the mixed layer found, and not of the contact's own crystal and face, and the interface energy includes the heat of that reaction, as far as this thin cell and short search let it go", "the search could add or remove atoms at the chemical potentials given, as if from a reservoir", "the learned potential has this contact's own cell up to 4% from r²SCAN's, so its choice of cells, and the strain energy that the interface energy rests on, are less sure", "along (001) this ordered alloy is a stack of pure planes, and the search tried only three of each face's four endings, so which parent compound's layer meets the contact, and a surplus of up to a plane, may come from that limit or from only a slight preference"]}, "run_times": ["structure search with the learned potential PET-MAD (85 atoms): 285 s on 16 vCPUs (Intel Xeon).", "r²SCAN relaxation in our DFT code (85 atoms): 192 s on 16 vCPUs (Intel Xeon).", "r²SCAN single point in our DFT code (85 atoms): 838 s on 16 vCPUs (Intel Xeon)."]}